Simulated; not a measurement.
{"formula": "MgMnAu2", "space_group": "P4/mmm", "property": "plasma frequency and Fermi velocity", "method": {"name": "r²SCAN", "program": "The DFT code and BoltzTraP2 26.3.1", "known_error": "In our tests on 28 metals, its plasma frequencies missed the measured ones by 13% in the median and were mostly too high, most of all in the magnets Fe and FeSn, at 1.7 and 2.6 times the measured."}, "notes": ["BoltzTraP2 interpolated the bands from 165 irreducible k-points. The sums over the Fermi surface are at 300 K, without spin–orbit coupling. The plasma frequency is Drude's, unscreened. All electrons are taken to have one mean free path λ, which isn't calculated. Correlations that make electrons heavier are left out.", "These are the figures of the magnetic order that is given, and can change much with that order.", "The remaining notes are on the crystal's structure and ground state.", "r²SCAN can give a metal moments that are too large, or that the real one lacks, and can choose the wrong order."], "values": {"plasma_frequency_eV": 6.21, "rms_fermi_velocity_1e5_m_per_s": 9.23, "resistivity_times_mean_free_path_1e-16_ohm_m2": 12.2, "lowest_plasma_frequency_eV": 5.94, "highest_plasma_frequency_eV": 6.35, "resistivity_times_mean_free_path_along_best_axis_1e-16_ohm_m2": 12.0, "resistivity_times_mean_free_path_along_worst_axis_1e-16_ohm_m2": 12.5}, "structure": {"cell": {"a": 4.502, "c": 3.328}, "sites": [["Mg", "1a", 0, 0, 0], ["Mn", "1c", 0.5, 0.5, 0], ["Au", "2e", 0, 0.5, 0.5]], "relaxed_in": "r²SCAN", "starting_structure": "a calculated one from the Alexandria database"}, "ground_state": {"method": "r²SCAN", "program": "dft", "energy_above_hull_meV_per_atom": 0, "magnetic_order": "antiferromagnetic"}, "notes_on_the_results": {"notes": ["The plasma frequency is 6.35 eV in the ab plane and 5.94 along c, with a root mean square of 6.21. On their own k-mesh, these sums have 0.29 states per eV and atom at the Fermi level.", "The resistivity times λ is 12.0 × 10⁻¹⁶ Ω m² in the ab plane and 12.5 along c, with a harmonic mean of 12.2."]}, "run_times": {"this_property": ["r²SCAN single point with band energies, 3 runs (8 atoms, 648 k-points, spin-polarised): from 18 s (bands at 66 k-points) to 28 s (bands at 320 k-points) on 16 vCPUs (Intel Xeon), summing to 67 s.", "BoltzTraP2, band interpolation and Boltzmann transport, 2 runs (8 atoms, 10 bands): 27 s (66 irreducible k-points) and 33 s (165 irreducible k-points) on 4 vCPUs (AMD EPYC).", "Together these used 22 vCPU-minutes."]}}